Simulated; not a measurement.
{"formula": "KCdPO4", "space_group": "Cmcm", "property": "effective masses", "method": {"name": "r²SCAN without spin–orbit coupling or phonons, as the bare bands' conductivity masses, averaged over each edge's carriers at 300 K", "program": "The DFT code and BoltzTraP2 26.3.1", "known_error": "In our tests against HSE06 with spin–orbit coupling, r²SCAN's mean masses were 8% off for the electrons of 12 semiconductors and 13% off for the holes of nine, which were mostly too light."}, "notes": ["A carrier's mass is the harmonic mean over directions.", "The distance to the next band is the least at one k-point, among the states within 0.1 eV of the edge.", "Coordinates of k are in the reciprocal axes of the conventional cell.", "The remaining notes are on the crystal's structure and ground state.", "The gap in r²SCAN is typically 20 to 30% too narrow, by our tests."], "caution": "The crystal's structure or ground state is in some doubt; see the notes after the results.", "structure": {"cell": {"a": 5.553, "b": 9.159, "c": 7.375}, "sites": [["K", "4c", 0, 0.3219, 0.25], ["Cd", "4a", 0, 0, 0], ["P", "4c", 0, 0.6726, 0.25], ["O", "8f", 0, 0.2297, 0.5814], ["O", "8g", 0.2283, 0.5729, 0.25]], "relaxed_in": "r²SCAN", "starting_structure": "a calculated one, made by putting other elements into a structure from the Materials Project or the Crystallography Open Database and relaxing it with the learned potential PET-OMat"}, "values": {"electron_mass_mₑ": 0.43, "electron_masses_by_direction_mₑ": {"along b": 0.39, "along c": 0.44, "along a": 0.47}, "electron_density_of_states_mass_mₑ": 0.42, "effective_density_of_conduction_states_at_300_K_per_cm3": 6.9e+18, "conduction_bottom_at": "Γ", "distance_to_the_next_conduction_band_eV": 2.86, "hole_mass_mₑ": 2.2, "hole_masses_by_direction_mₑ": {"along c": 1.6, "along b": 1.9, "along a": 4.1}, "hole_density_of_states_mass_mₑ": 6.7, "effective_density_of_valence_states_at_300_K_per_cm3": 4.4e+20, "valence_top_at": "zone-boundary point k = (0.5, 0.5, 0)", "distance_to_the_next_valence_band_eV": 0.0}, "ground_state": {"method": "r²SCAN", "program": "dft", "energy_above_hull_meV_per_atom": 25, "magnetic_order": "none"}, "notes_on_the_results": {"notes": ["The remaining notes are on the crystal's structure and ground state.", "The crystal lies 25 meV per atom above another structure of this formula, one built by analogy with a form of KMnPO₄, in space group P-1."]}, "run_times": {"this_property": ["r²SCAN single point with band energies, 2 runs (14 atoms, 48 k-points): 11 s (bands at 35 k-points) and 19 s (bands at 60 k-points) on 4 vCPUs (Intel Xeon).", "r²SCAN single point with band energies, 4 runs (14 atoms, 48 k-points): from 16 s (bands at 260 k-points) to 29 s (bands at 320 k-points) on 16 vCPUs (Intel Xeon), summing to 80 s.", "BoltzTraP2, band interpolation and Boltzmann transport (14 atoms, 5 bands, 605 irreducible k-points): 26 s on 4 vCPUs (AMD EPYC).", "Together these used 25 vCPU-minutes."]}}